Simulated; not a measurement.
{"formula": "Na6Be8O11", "space_group": "P-1", "property": "quasiparticle band gap", "method": {"name": "G₀W₀ from r²SCAN, without phonons or spin–orbit coupling", "program": "dft", "known_error": "In our tests on 11 crystals to which it gave over 7 eV, G₀W₀ from r²SCAN missed the measured band gap by 0.45 eV on average and by up to 0.9, and was too wide in all five oxides and too narrow in three of four fluorides."}, "notes": ["Excitons absorb light below this gap: by some tens of meV in a covalent semiconductor, by up to several tenths of an eV in an oxide, and by 1 to 4 eV where molecular ions or separate groups, such as NO₂⁻ or VO₄³⁻, hold them.", "The DFT code gives the quasiparticle levels, and our own scripts extrapolate them in plane waves and k-points and interpolate them onto a denser mesh of k-points.", "Coordinates of k are in the reciprocal axes of the conventional cell."], "caution": "Some of these results are doubtful; see the notes after them.", "values": {"band_gap_eV": 7.01, "gap_type": "indirect, but nearly direct", "valence_top_at": "near k = (0.4, 0.26, 0)", "conduction_bottom_at": "Γ", "least_direct_gap_eV": 7.05, "least_direct_gap_at": "Γ", "numerical_error_eV": 0.11, "quasiparticle_weight_at_valence_top": 0.8, "quasiparticle_weight_at_conduction_bottom": 0.87, "gap_between_the_same_states_in_r²SCAN_eV": 4.3, "gap_between_the_same_states_with_bare_exchange_eV": 13.3}, "structure": {"cell": {"a": 5.204, "b": 6.379, "c": 8.228, "alpha": 103.01, "beta": 94.43, "gamma": 103.22}, "sites": [["Na", "2i", 0.0337, 0.2584, 0.5812], ["Na", "2i", 0.1949, 0.7701, 0.7822], ["Na", "2i", 0.2208, 0.3866, 1.0003], ["Be", "2i", 0.1658, 0.9751, 0.1524], ["Be", "2i", 0.4447, 0.429, 0.3638], ["Be", "2i", 0.4642, 0.735, 0.2549], ["Be", "2i", 0.4763, 0.1364, 0.4493], ["O", "1a", 0, 0, 0], ["O", "2i", 0.2136, 0.7462, 0.149], ["O", "2i", 0.2589, 0.1723, 0.3115], ["O", "2i", 0.3311, 0.6124, 0.4914], ["O", "2i", 0.3633, 0.0501, 0.613], ["O", "2i", 0.4273, 0.4762, 0.7814]], "relaxed_in": "r²SCAN", "starting_structure": "a measured one from the Crystallography Open Database"}, "ground_state": {"method": "r²SCAN", "program": "dft", "energy_above_hull_meV_per_atom": 4, "band_gap_eV": 4.3, "magnetic_order": "none"}, "notes_on_the_results": {"notes": ["Other k-points, in another valley or along a flat band, lie so near an edge in energy that whether the gap is direct is too close to tell. Taken at face value, the valence band is 0.03 eV lower at the zone-boundary point k = (0.5, 0, 0) than at a point near k = (0.4, 0.26, 0).", "On 24 k-points, with the screening and the empty bands cut off at 100 eV, G₀W₀'s gap is an unconverged 6.31 eV. Extrapolating the mesh, from 12 and 24 points, changes that by −0.01 eV. Extrapolating the basis, by runs with harder PAW files and cutoffs of up to 260 eV on a coarser mesh, and by a remainder that is fitted to higher cutoffs in small cells, changes it by +0.71 eV. An edge lies between the mesh's points, where the correction is interpolated. The numerical error is about ±0.11 eV, mostly from the basis."]}, "run_times": {"this_property": ["G₀W₀@r²SCAN quasiparticle energies with their ground state, 3 runs (25 atoms): from 26 s (4 k-points, 651 bands, 100 eV screening cutoff) to 58 s (4 k-points, 703 bands, 105 eV screening cutoff) on 4 vCPUs (AMD EPYC), summing to 2.3 min.", "G₀W₀@r²SCAN quasiparticle energies with their ground state, 3 runs (25 atoms): from 21 s (4 k-points, 1,311 bands, 165 eV screening cutoff) to 57 s (4 k-points, 2,519 bands, 260 eV screening cutoff) on 16 vCPUs (AMD EPYC), summing to 1.7 min.", "r²SCAN single point with band energies (25 atoms, 48 k-points, bands at 14 k-points): 6 s on 16 vCPUs (AMD EPYC).", "Together these used 37 vCPU-minutes."]}}